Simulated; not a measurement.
{"formula": "BaAg3Ga", "space_group": "Imma", "property": "optical response and colour of a metal", "method": {"name": "r²SCAN", "program": "dft", "known_error": "In our tests on 21 metals, its reflectance near 633 nm missed the measured one by 4 percentage points in the median, but by 19 to 28 in copper, TiN and AuAl₂, and in an earlier test by 38 in VN."}, "notes": ["The spectrum is that of independent particles, without local fields or spin–orbit coupling. The free electrons' damping isn't calculated, but taken as 0.1 eV. The transitions between bands are smeared by 0.1 eV, and their lifetimes, which would smooth peaks and dips, are left out.", "A reflectance is a flat surface's at normal incidence, and the colour is that of its mirror reflection in daylight. They and ε are means over polarisations. The film is free-standing and has that mean ε, and the sunlight is AM1.5G. The sphere is far smaller than the wavelength, and a value for a range is a mean over photon energy. The dip is the lowest clear local minimum from 390 to 750 nm, and its place is only rough.", "r²SCAN puts the filled d bands of Ag too high, so any transitions from them begin too low, in a true metal by some tenths of an eV.", "The lowest plasmon is taken as the first energy at which ε₁ rises through zero with an ε₂ under 2, or under 5 if that zero is sharp. The strongest peak of energy loss can lie far higher. Over 8 eV ε₁ often grazes zero, so the plasmon can be many eV wide, and another zero could have counted. Its energy hasn't been tested against measurement."], "values": {"unscreened_plasma_energy_of_free_electrons_eV": 3.33, "least_unscreened_plasma_energy_over_polarisations_eV": 3.25, "polarisation_of_plasmon_and_onset": "none, as they are those of the mean ε", "lowest_plasmon_eV": 8.09, "interband_onset_eV": null, "reflectance_percent": {"450 nm": 52, "550 nm": 62, "633 nm": 60, "650 nm": 59}, "permittivity_at_633_nm": {"ε1": -6.5, "ε2": 17}, "dip_in_reflectance": {"wavelength_nm": 700, "reflectance_percent": 57}, "interband_ε2": {"0.5 eV": 70, "0.75 eV": 47, "1 eV": 28, "1.25 eV": 23, "1.5 eV": 20, "2 eV": 16, "3 eV": 7.5, "5 eV": 4.0}, "plasmonic_quality_−ε1/ε2_at_633_nm": 0.39, "colour_CIELAB": {"L*": 82, "a*": -3, "b*": 8, "C*": 9}, "sunlight_absorbed_by_an_opaque_piece_percent": 39, "daylight_through_a_10_nm_film_percent": 32, "width_of_hyperbolic_range_eV": 0.0, "absorption_of_a_small_sphere_in_water_um2_per_um3": {"400 to 700 nm": 27, "700 to 1350 nm": 6.4}, "mean_interband_ε2_from_800_to_2500_nm": 35}, "structure": {"cell": {"a": 6.27, "b": 9.87, "c": 8.088}, "sites": [["Ba", "4e", 0, 0.25, 0.429], ["Ag", "4e", 0, 0.25, 0.8971], ["Ag", "8g", 0.25, 0.5436, 0.25], ["Ga", "4a", 0, 0, 0]], "relaxed_in": "r²SCAN", "starting_structure": "a calculated one from the Alexandria database"}, "ground_state": {"method": "r²SCAN", "program": "dft", "energy_above_hull_meV_per_atom": 54, "magnetic_order": "none"}, "notes_on_the_results": {"notes": ["The free electrons' plasma energy is 3.33 eV (3.3 along a, 3.4 along b and 3.3 along c). With the transitions between bands, the lowest plasmon lies at 8.09 eV, where the mean ε₁ rises through zero and ε₂, with the free electrons' part, is 1.7. By axis, the lowest plasmons are: 7.97 eV (a zero at 1.27 eV is too damped) along a, 7.78 eV (a zero at 4.53 eV is too damped) along b and none under 8 eV (a zero at 7.46 eV is too damped) along c.", "The mean ε₂ of the transitions between bands is already over 1 at 0.3 eV, the lowest energy that is looked at, so no onset is given. A clear window, in which it stays under 1 just above the plasmon, is looked for only where the plasmon lies under 5 eV.", "At 633 nm, depending on the polarisation, it reflects 63% along a, 55% along b and 64% along c, a contrast of 9 points.", "The absorption of a small sphere of it in water has no strong, clear peak between 0.5 and 5 eV, but rises to 87 μm² per μm³ by 5 eV. The sphere's plasmon needs ε₁ near −3.5 and a small ε₂.", "From 4.54 eV to 4.76 eV, ε₁ is negative for one polarisation and positive for another, and that is the widest of several such stretches. But to count as hyperbolic it has to be larger in size than ε₂ in both, and no such range is 0.05 eV wide. Within that stretch it comes nearest at 4.64 eV, where ε is −0.71 + 5.2i along a, 0.20 + 4.1i along b and −0.87 + 3.1i along c.", "The remaining notes are on the crystal's structure and ground state.", "Another structure of this formula, one from Alexandria in space group Fmm2, lies 24 meV per atom below the crystal."]}, "run_times": {"this_property": ["r²SCAN single point with independent-particle optics (10 atoms, 288 k-points, 144-point k-mesh for the optics, 162 bands, k·p interpolation between the k-points): 3.9 min on 4 vCPUs (Intel Xeon)."]}}